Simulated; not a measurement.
{"formula": "Li8SnO6", "space_group": "R-3", "property": "Raman spectrum", "method": {"name": "harmonic modes at Γ, from force constants, Born charges and Raman tensors by perturbation theory in r²SCAN, with Placzek's formula for a powder's areas at 532 nm and 300 K, off resonance", "program": "The DFT code, with our own scripts for the modes, their symmetries and their areas", "known_error": "In our tests on 40 insulators, half of 110 measured Raman lines were met within 1.4%, and nine in ten within 7%; the line of largest area was the one that is measured strongest in 8 of 10 crystals (whose spectra we took from memory), and no efficiency was set against a measured one."}, "notes": ["Strongest means of largest area. Widths aren't calculated, and a narrow line may stand taller.", "Only a few kinds of bond are examined in naming a mode's motion, so it may also stretch others.", "The values leave out spin–orbit coupling.", "The remaining notes are on the crystal's structure and ground state.", "The gap in r²SCAN is typically 20 to 30% too narrow, by our tests."], "structure": {"cell": {"a": 5.44, "c": 15.24}, "sites": [["Li", "6c", 0, 0, 0.3449], ["Li", "18f", -0.0195, 0.3552, 0.1205], ["Sn", "3a", 0, 0, 0], ["O", "18f", -0.0125, 0.3039, 0.9188]], "relaxed_in": "r²SCAN", "starting_structure": "a measured one from the Crystallography Open Database"}, "values": {"lines_allowed_by_symmetry": 14, "strongest_line_cm-1": 648, "strongest_line_percent_of_area": 37, "strongest_line_efficiency_1e-9_per_cm_per_sr": 43, "total_efficiency_1e-9_per_cm_per_sr": 120, "lines": [{"frequency_cm-1": 201, "symmetry": "Eg", "area_percent_of_strongest": 21, "kinetic_energy_and_motion": "O 54%, Li 46%"}, {"frequency_cm-1": 208, "symmetry": "Ag", "area_percent_of_strongest": 5, "kinetic_energy_and_motion": "Li 69%, O 31%"}, {"frequency_cm-1": 295, "symmetry": "Eg", "area_percent_of_strongest": 14, "kinetic_energy_and_motion": "Li 55%, O 45%; stretches Li–O"}, {"frequency_cm-1": 372, "symmetry": "Eg", "area_percent_of_strongest": 7, "kinetic_energy_and_motion": "Li 62%, O 38%"}, {"frequency_cm-1": 396, "symmetry": "Ag", "area_percent_of_strongest": "<1", "kinetic_energy_and_motion": "O 72%, Li 28%"}, {"frequency_cm-1": 420, "symmetry": "Ag", "area_percent_of_strongest": 2, "kinetic_energy_and_motion": "O 60%, Li 40%"}, {"frequency_cm-1": 421, "symmetry": "Eg", "area_percent_of_strongest": 16, "kinetic_energy_and_motion": "O 58%, Li 42%"}, {"frequency_cm-1": 455, "symmetry": "Ag", "area_percent_of_strongest": 12, "kinetic_energy_and_motion": "Li 76%, O 24%"}, {"frequency_cm-1": 482, "symmetry": "Eg", "area_percent_of_strongest": 21, "kinetic_energy_and_motion": "O 62%, Li 38%"}, {"frequency_cm-1": 534, "symmetry": "Eg", "area_percent_of_strongest": 4, "kinetic_energy_and_motion": "Li 64%, O 36%"}, {"frequency_cm-1": 540, "symmetry": "Ag", "area_percent_of_strongest": 38, "kinetic_energy_and_motion": "Li 70%, O 30%"}, {"frequency_cm-1": 610, "symmetry": "Ag", "area_percent_of_strongest": 10, "kinetic_energy_and_motion": "Li 94%"}, {"frequency_cm-1": 639, "symmetry": "Eg", "area_percent_of_strongest": 20, "kinetic_energy_and_motion": "Li 94%; stretches Li–O"}, {"frequency_cm-1": 648, "symmetry": "Ag", "area_percent_of_strongest": 100, "kinetic_energy_and_motion": "O 76%, Li 24%"}], "optical_modes_by_where_symmetry_allows_them": {"Raman": "7Ag + 7Eg", "infrared": "7Au + 7Eu"}, "mean_electronic_permittivity": 3.06}, "ground_state": {"method": "r²SCAN", "program": "dft", "energy_above_hull_meV_per_atom": 0, "magnetic_order": "none"}, "notes_on_the_results": {"notes": ["In the vibration at 648 cm⁻¹, with the largest move of an atom taken as 0.1 Å, the first-order changes of length include −0.05 to +0.17 Å for Li–O (1.87 to 2.12 Å long, and changing most at 1.87) and −0.10 Å for Sn–O (2.09 Å long).", "For the three strongest lines, the sites with at least 15% of the kinetic energy are: O (76%) and Li2 (24%) in the Ag line at 648 cm⁻¹; Li2 (69%) and O (30%) in the Ag line at 540 cm⁻¹; O (54%) and Li1 (36%) in the Eg line at 201 cm⁻¹. An element's sites are numbered in the structure's order.", "A separate calculation of its harmonic spectrum, by frozen waves, found no imaginary mode at its own wavevectors."]}, "run_times": {"this_property": ["r²SCAN DFPT Γ-point phonons, permittivity and Born charges with their ground state (15 atoms, 81 k-points, further k-points of its own for the field's response): 17 s on 16 vCPUs (Intel Xeon).", "r²SCAN DFPT Raman tensors and χ⁽²⁾ with their ground state (15 atoms, 3×3×3 k-mesh, 4×4×4 k-mesh for the density and further k-points of its own for the field's response): 38 s on 16 vCPUs (Intel Xeon).", "Together these used 15 vCPU-minutes."]}}